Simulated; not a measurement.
{"fragment": "CH3CH2OH", "formula": "C2H6O", "face": "Ir(111)", "about": "Part of a network of reactions for the thermal atomic layer deposition of Ir on itself. The slab was cut from the crystal at rev-vdW-DF2's lattice (a = 3.859 Å), and is 11.1 Å thick, with its lowest 67% of atoms held. In rev-vdW-DF2's tests of this slab with Cl, CO and an adatom, a finer k-mesh than the energies' moved an energy of adsorption by up to 0.02 eV (1.0%), a wider cell (where the site was the same) by 0.05 eV (2.3%), and more held layers by 0.06 eV (2.9%), where the percentages are of those energies' mean size.", "method": "Plane-wave PAW DFT. rev-vdW-DF2 made the structures and vibrations, from starts that learned potentials proposed, and r²SCAN+rVV10, optB88-vdW and RPBE are single points on those structures. optB88-vdW is close kin to rev-vdW-DF2, so their agreement shows little, and RPBE has no dispersion, so it binds large fragments too weakly. A star marks what is adsorbed. Each fragment is alone in its cell on a clean face, where a film that grows is crowded and rough. Energies are electronic, with no zero-point energy unless they say so. The slab is Ir96, with its lowest 64 atoms held, in a cell of 1.03 nm² by 30 Å, with a dipole correction. Its k-mesh is 2×2 shifted for structures and 3×3 shifted for energies, which are extrapolated from a Gaussian smearing of 0.2 eV. Each energy had a search for lower electronic states. rev-vdW-DF2's also tested for a magnet, and the other methods have spin only where it found one. Free molecules and solids were relaxed in rev-vdW-DF2 too, in cells and meshes of their own, and each method has one cutoff for them and the slab. Atoms count as bonded within 1.22 times the sum of their covalent radii plus 0.1 Å, and hollows of different stacking aren't told apart. Wavenumbers are with the slab held still, so by the reduced mass the stretch of a bond to one of its atoms is too low, by up to about half where that atom is much the lighter.", "search": "The learned potential PET-MAD relaxed 112 starts, which were made by docking it at random sites. It then tried 64 changes to the lowest. Another learned potential relaxed 144 more starts. DFT relaxed 5 of the proposed structures.", "known_errors": ["Against 9 binding energies of H, O and small molecules on Ru, Rh and Ir, derived from measurements, the mean absolute error was 0.33 eV (29% of the mean size) in rev-vdW-DF2, 0.49 (43%) in r²SCAN+rVV10, 0.33 (29%) in optB88-vdW and 0.29 (25%) in RPBE. In rev-vdW-DF2, all of them were too strong. RPBE's error is mostly that of NH₃ and two alkanes, which it binds too weakly or not at all. In rev-vdW-DF2, 7 differences between them of over 0.2 eV (0.61 on average) were 25% off, and 100% had the right sign. So rev-vdW-DF2 missed our pass mark (0.2 eV and 25%, with differences under 50% off and 85% right in sign). Trends between faces are barely tested. No measured case had a halogen, a precursor or a large ligand, or was on Mo or a compound.", "A random 75 early fragments were searched again, about three times as hard and from another seed. In rev-vdW-DF2 that found a state over 0.1 eV lower (3% of a mean formation energy) in 6 of them, by at most 0.8 eV. The larger ones among them had had about 50 to 65 starts on PET-MAD, where later ones have 112."], "adsorption_energy_eV": {"reaction": "CH3CH2OH(g) → CH3CH2OH*", "rev-vdW-DF2": -0.79, "r²SCAN+rVV10": -1.0, "optB88-vdW": -0.83, "RPBE": 0.04, "range": "1.04 eV, 156% of their mean size (0.21 eV without RPBE)", "signs": "differ, but only by RPBE's"}, "formation_energy_eV": {"reaction": "2 CH4(g) + H2O(g) → CH3CH2OH* + 2 H2(g)", "rev-vdW-DF2": 0.88, "r²SCAN+rVV10": 0.84, "optB88-vdW": 0.82, "RPBE": 1.97, "range": "1.15 eV, 102% of their mean size (0.06 eV without RPBE)", "signs": "agree"}, "desorption": {"about": "Whole, by detailed balance with an ideal gas, assuming that every collision sticks with no barrier, on 15 sites a nm². It may react sooner. The adsorbate's atoms vibrate harmonically on a rigid slab, with imaginary modes and those under 50 cm⁻¹ raised to that, which understates the entropy of what is loosely bound.", "°C": [200, 300, 400], "rev-vdW-DF2_zero_point_change_on_adsorbing_eV": 0.03, "free_energy_of_adsorption_at_10_Pa_eV": {"rev-vdW-DF2": [0.45, 0.69, 0.93], "r²SCAN+rVV10": [0.23, 0.48, 0.72], "optB88-vdW": [0.41, 0.65, 0.89]}, "log10_rate_constant_per_s": {"rev-vdW-DF2": [8.8, 10.1, 11.0], "r²SCAN+rVV10": [6.6, 8.2, 9.4], "optB88-vdW": [8.4, 9.8, 10.7], "range": [2.2, 1.9, 1.6]}, "unbound_at_this_structure_or_too_weakly_bound_for_a_rate_in": ["RPBE"]}, "in_rev-vdW-DF2": {"bonded": "O to 1 Ir", "bonds_to_the_slab_Å": {"O8–Ir(s)": [2.26]}, "own_bonds_Å": {"C1–H2": 1.1, "C1–H3": 1.1, "C1–H4": 1.11, "C1–C5": 1.51, "C5–H6": 1.1, "C5–H7": 1.11, "C5–O8": 1.47, "O8–H9": 0.98}, "bader_charge_e": 0.09, "bader_charges_e": {"C1": 0.03, "H2": 0.02, "H3": 0.02, "H4": 0.01, "C5": 0.42, "H6": 0.02, "H7": 0.03, "O8": -1.02, "H9": 0.56}, "work_function_eV": {"clean": 5.75, "with_it": 4.78}, "d_band_centre_of_the_bonded_atoms_when_clean_eV": -2.13, "largest_move_of_a_slab_atom_Å": 0.06, "wavenumbers_cm-1": "50 68 82 111 165 207 295 397 563 771 827 994 1030 1114 1214 1250 1347 1373 1412 1420 1435 2866 2875 2968 2990 3030 3504", "poses_and_their_eV_above_it_on_the_structures_mesh": [["O to 1 Ir", 0.0], ["O to 1 Ir", 0.02]], "structure_Å": "C1 0.00 0.00 3.47; H2 0.85 0.26 4.12; H3 -0.94 0.28 3.98; H4 0.09 0.61 2.55; C5 0.04 -1.47 3.15; H6 -0.05 -2.09 4.06; H7 0.96 -1.75 2.61; O8 -1.12 -1.80 2.31; H9 -1.27 -2.77 2.34; Ir(s) -1.05 -1.62 0.06"}, "run_times": ["a search for a fragment's poses with the learned potential PET-MAD (105 atoms): 680 s on 16 vCPUs (AMD EPYC).", "relaxations with a learned potential, and not DFT (105 atoms): 24 s on one shared H100.", "rev-vdW-DF2 relaxation of a slab, 6 runs (96 to 105 atoms): 58 to 630 s each on 16 vCPUs (AMD EPYC, Intel Xeon).", "rev-vdW-DF2 single point on a slab, with a search for lower electronic states, 3 runs (96 to 105 atoms): 37 to 810 s each on 16 vCPUs (AMD EPYC).", "r²SCAN+rVV10 single point on a slab, with a search for lower electronic states, 2 runs (96 to 105 atoms): 276 to 553 s each on 16 vCPUs (AMD EPYC).", "optB88-vdW single point on a slab, with a search for lower electronic states, 2 runs (96 to 105 atoms): 70 to 180 s each on 16 vCPUs (AMD EPYC).", "RPBE single point on a slab, with a search for lower electronic states, 2 runs (96 to 105 atoms): 52 to 100 s each on 16 vCPUs (AMD EPYC).", "rev-vdW-DF2 force constants of an adsorbate by finite differences in the DFT code, 2 runs (105 atoms): 1,104 to 1,122 s each on 16 vCPUs (AMD EPYC)."]}